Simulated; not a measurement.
{"formula": "MnSc2TiO6", "space_group": "R3", "property": "band gap and magnetic moments under pressure", "method": {"name": "r²SCAN+U (U = 1.7 eV on Mn and 1.4 eV on Ti), from cells of slightly less and more volume with the shape and atoms relaxed, at 0 K", "program": "dft", "known_error": "In our tests of r²SCAN on nine mostly stiff crystals without moments, the gap's dE/d ln V was on average 1.0 eV from the measured one and its dE/dP 7 meV per GPa, though a soft crystal's error per GPa can be many times that, and those tests say nothing of a magnet's slopes."}, "notes": ["The remaining notes are on the crystal's structure and ground state.", "In our tests on oxides of divalent Mn or Ni, the gap in r²SCAN with a U was mostly too narrow, by up to 1.8 eV.", "r²SCAN+U can choose the wrong magnetic order, or give one to a crystal that really has none."], "structure": {"cell": {"a": 5.263, "c": 14.14}, "sites": [["Mn", "3a", 0, 0, 0], ["Sc", "3a", 0, 0, 0.2172], ["Sc", "3a", 0, 0, 0.7179], ["Ti", "3a", 0, 0, 0.5105], ["O", "9b", 0.0039, 0.3607, 0.7838], ["O", "9b", 0.0504, 0.6758, 0.2773]], "relaxed_in": "r²SCAN+U (U = 1.7 eV on Mn and 1.4 eV on Ti)", "starting_structure": "a calculated one from the Alexandria database"}, "values": {"gap_slope_with_pressure_meV_per_GPa": -24.0, "gap_slope_with_log_volume_eV": 4.21, "least_direct_gap_slope_with_log_volume_eV": 4.24, "log_moment_slope_with_log_volume": 0.08, "hydrostatic_bulk_modulus_GPa": 175}, "ground_state": {"method": "r²SCAN+U", "program": "dft", "energy_above_hull_meV_per_atom": 30, "band_gap_eV": 2.7, "magnetic_order": "antiferromagnetic"}, "notes_on_the_results": {"notes": ["With 2% less and more volume (steps of 0.02 in ln V), and the shape and atoms relaxed, in the same magnetic order, the pressure changes by +3.66 and −3.35 GPa, which is a bulk modulus of 175 GPa. Each 1% of volume changes a by 0.27% and c by 0.46%.", "The r²SCAN+U gap changes by −85 meV when squeezed and by +84 meV when stretched, so dE/d ln V is 4.21 eV and dE/dP is −24.0 meV per GPa.", "The least direct gap changes by −85 meV when squeezed and by +85 meV when stretched, so its dE/d ln V is 4.24 eV and its dE/dP is −24.2 meV per GPa.", "The integral of the spin density's size, which is 0.50 μB per atom, changes by −0.17% when squeezed and by +0.16% when stretched, so d ln m/d ln V is 0.08."]}, "run_times": {"this_property": ["r²SCAN+U relaxation in a fixed cell, 5 runs (20 atoms, 196 k-points, spin-polarised): from 28 s (2 steps) to 64 s (5 steps) on 16 vCPUs (AMD EPYC), summing to 4.1 min.", "r²SCAN+U single point with band energies, 3 runs (20 atoms, 196 k-points, bands at 28 k-points, spin-polarised): 22 to 28 s each on 16 vCPUs (AMD EPYC), summing to 73 s.", "Together these used 85 vCPU-minutes."]}}